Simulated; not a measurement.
{"formula": "Ag6OsF12", "space_group": "R-3", "property": "Mössbauer parameters", "of": {"nucleus": "189Os"}, "method": {"name": "r²SCAN", "program": "dft", "known_error": "These runs use the DFT code's usual PAW data, as the ground state did."}, "notes": ["The parameters are for atoms at rest. Velocities are for the γ ray of 36.2 keV. The coupling is eQVzz, for the ground level's tabulated quadrupole moment Q of +860 mb (Stone, IAEA, INDC(NDS)-0833, 2021).", "The hyperfine field rests on the calculated magnetic order, leaves out its orbital and dipolar parts, which can be as large, and isn't given as a value. It has hardly been tested at this nucleus, and may be several times off.", "The isomer shift is against a source of ¹⁸⁹Ir, from the density at the nucleus by a straight line that is fitted to the measured shifts of 5 sites. So few sites, none of them in an alloy, make the known error itself unsure, and three of them are complex ions, which we calculated in salts of our own choice. We haven't compared this nucleus's calculated couplings with measured ones.", "Spin–orbit coupling is left out, which can move the gradients at and beside Os. In our tests it moved some heavy elements' by next to nothing, and Bi's in Bi₂Se₃ by over half.", "The gradients are those of the magnetic state, whose order, uneven filling of the orbitals or slight distortion can give a site a gradient or an asymmetry that the structure's symmetry forbids.", "The gradient at Os depends on how its open d shell is filled, which spin–orbit coupling, left out here, can change. In our tests on four salts of Fe with nearly degenerate d orbitals, the splittings were mostly 1.6 to 3 times too large.", "The remaining notes are on the crystal's structure and ground state.", "The ground state's band edges weren't searched for again with spin–orbit coupling, so its gap with that may be too wide. The ground state's two gaps alone don't show whether spin–orbit coupling has inverted the bands.", "The magnetic orders were compared without spin–orbit coupling, which is strong on Os, and can change which is lowest.", "r²SCAN can choose the wrong magnetic order, or give one to a crystal that really has none."], "caution": "The crystal's structure or ground state is in some doubt; see the notes after the results.", "values": {"sites": {"Os": {"isomer_shift_mm_per_s": 0.53, "quadrupole_coupling_mm_per_s": 3.17, "Vzz_1e21_V_per_m2": 4.46, "asymmetry": 0, "Vzz_axis": "along c", "contact_hyperfine_field_T": null}}}, "structure": {"cell": {"a": 10.183, "c": 9.89}, "sites": [["Ag", "18f", 0.0307, 0.243, 0.6412], ["Os", "3a", 0, 0, 0], ["F", "18f", 0.014, 0.2274, 0.3936], ["F", "18f", 0.0572, 0.175, 0.8922]], "relaxed_in": "r²SCAN", "starting_structure": "a calculated one from the Alexandria database"}, "ground_state": {"method": "r²SCAN", "program": "dft", "energy_above_hull_meV_per_atom": 28, "magnetic_order": "antiferromagnetic"}, "notes_on_the_results": {"notes": ["At Os the calculation gives a contact hyperfine field of size 120.5 T.", "By Löwdin's projections in the DFT code, Os's d orbitals hold 5.43 electrons, and dxy + dx²−y² − (dxz + dyz)/2 − dz² is 0.00, with z along the axis of Vzz. These counts move charge from anions to cations, so they compare only between sites with like neighbours, and to about 0.03 electron. A positive imbalance makes Vzz more positive, but uneven p orbitals, which aren't counted, often outweigh it.", "The remaining notes are on the crystal's structure and ground state.", "Without a U, the gap in r²SCAN of a compound with moments on an open d shell can be several times too narrow."]}, "run_times": {"this_property": ["r²SCAN single point with electric field gradients (38 atoms, 162 k-points, spin-polarised): 60 s on 16 vCPUs (Intel Xeon).", "r²SCAN single point (38 atoms, 162 k-points, spin-polarised): 2.8 min on 16 vCPUs (Intel Xeon).", "Together these used 61 vCPU-minutes."]}}